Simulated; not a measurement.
{"formula": "Ba4Ni3C5", "space_group": "C2/m", "property": "Bader charges", "method": {"name": "r²SCAN, with Bader's analysis of the density", "program": "our DFT code", "known_error": "In our tests on over 100 crystals, our DFT code's and VASP's mean charges of an element differed by 0.01 e in the median, and by about 0.3 e at most, in perchlorates, where our DFT code's match a calculation with all the electrons."}, "notes": ["Sites are numbered by element in the order of the structure's list, and are given only where an element's atoms differ by 0.05 e or more.", "A Bader charge is not an oxidation state: in a salt it's usually smaller, and in an alloy it also counts how the atoms share the space.", "Our own script averages the atoms' charges, and gives any maximum of the density on a bond between two like atoms of a non-metal or metalloid to those atoms.", "Electrons between the atoms, as in an electride, count as an atom's unless the density has a maximum there."], "structure": {"cell": {"a": 11.74, "b": 4.018, "c": 10.65, "beta": 106.72}, "sites": [["Ba", "4i", 0.0972, 0, 0.3944], ["Ba", "4i", 0.2499, 0, 0.8458], ["Ni", "2a", 0, 0, 0], ["Ni", "4i", 0.4651, 0, 0.1544], ["C", "2b", 0, 0.5, 0], ["C", "4i", 0.3476, 0, 0.3801], ["C", "4i", 0.408, 0, 0.296]], "relaxed_in": "r²SCAN", "starting_structure": "a calculated one, made by putting other elements into a structure from the Materials Project or the Crystallography Open Database and relaxing it with the learned potential PET-OMat"}, "values": {"mean_charges_e": {"Ba": 1.28, "Ni": -0.12, "C": -0.95}, "charges_of_unlike_sites_e": {"Ba1": 1.32, "Ba2": 1.24, "Ni1": -0.08, "Ni2": -0.14, "C1": -1.27, "C2": -0.81, "C3": -0.94}, "mean_basin_volumes_Å3": {"Ba": 27.2, "Ni": 18.6, "C": 15.2}}, "ground_state": {"method": "r²SCAN", "program": "our DFT code", "energy_above_hull_meV_per_atom": 37, "magnetic_order": "none"}, "run_times": {"this_property": ["Our DFT code, r²SCAN single point with Bader charges (12 atoms, 384 k-points): 20 s on 16 vCPUs (AMD EPYC)."]}}